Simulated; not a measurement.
{"formula": "MgMnN2", "space_group": "R-3m", "property": "relaxed structure and formation energy", "method": {"name": "r²SCAN", "program": "dft", "known_error": "On compounds other than oxides and halides in our tests, it missed measured formation enthalpies by 0.06 eV per atom and volumes by 1.6% on average. Its competing phases and elements may have used any of our builds. Put on one zero, their energies agreed within 0.13 meV per atom in nine of ten, but about one magnetic run in fifty ended in another state."}, "notes": ["A learned potential took the relaxation's first steps, and DFT finished it. No distortion of lower symmetry was looked for, except any that an order of spins or orbitals brings, so the crystal may be unstable against one.", "The hull is built from a list of measured and predicted phases of these elements, in the same method. Most of those were relaxed by a learned potential and then loosely by DFT, which in a few left the potential's cell as it was.", "In our tests the cohesive energies of 22 transition metals missed by 0.4 eV per atom on average, and a compound carries its elements' errors in proportion.", "The formation energy is relative to hcp Mg, antiferromagnetic δ-Mn (lower in r²SCAN than its usual form) and N₂ molecules.", "The relaxed crystal is itself among the listed phases, one from the Materials Project.", "Its gap is called direct or indirect in the zone of the magnetic cell, which is 4 times as large as the crystal's primitive cell and folds its bands.", "r²SCAN can choose the wrong magnetic order, or give one to a crystal that really has none."], "caution": "Some of these results are doubtful; see the notes after them.", "values": {"formation_energy_eV_per_atom": -0.854, "energy_above_hull_meV_per_atom": 0, "cohesive_energy_eV_per_atom": 4.48, "band_gap_eV": 1.24, "gap_is_direct": true, "least_direct_gap_eV": 1.24, "density_g_per_cm3": 4.92, "volume_Å3_per_atom": 9.04, "magnetic_order": "antiferromagnetic", "kind_of_order_is_decided_in_this_method": true, "net_moment_μB_per_formula_unit": 0.0, "dimensions_of_bonding": 3, "is_polar": false, "nearest_neighbours_Å": {"Mn–N": 2.01, "Mg–N": 2.16}, "neighbours": {"Mg": "6 N at 2.16 Å [MgN₆ octahedron, angles 85 to 95°]", "Mn": "6 N at 2.01 Å and 6 Mn at 2.92 Å [MnN₆ octahedron, angles 87 to 93°]", "N": "3 Mn at 2.01 Å and 3 Mg at 2.16 Å"}, "shortest_distances_of_other_pairs_Å": {"Mg–Mg": 2.92, "Mg–Mn": 2.97}, "lowest_mixture_of_other_formulas": [{"formula": "Mg2MnN3", "space_group": "Cmc2_1", "share_of_atoms": 0.75, "formation_energy_eV_per_atom": -0.716, "structure_is_from": "the Materials Project"}, {"formula": "MnN", "space_group": "Fm-3m", "share_of_atoms": 0.25, "formation_energy_eV_per_atom": -0.587, "structure_is_from": "the Materials Project"}], "energy_above_that_mixture_meV_per_atom": -170}, "structure": {"cell": {"a": 2.92, "c": 14.7}, "sites": [["Mg", "3a", 0, 0, 0], ["Mn", "3b", 0, 0, 0.5], ["N", "6c", 0, 0, 0.2413]], "relaxed_in": "r²SCAN", "before_relaxation": {"source": "a calculated one from the Materials Project", "space_group": "R-3m", "cell": {"a": 2.935, "c": 14.665}, "sites": [["Mg", "3a", 0, 0, 0], ["Mn", "3b", 0, 0, 0.5], ["N", "6c", 0, 0, 0.2409]]}}, "notes_on_the_results": {"notes": ["Through its 6 N, Mg shares edges with 6 Mg and 6 Mn, and corners with 6 Mn. Through its 6 N, Mn shares edges with 6 Mg and 6 Mn, and corners with 6 Mg.", "Learned potentials relaxed some other structures of this formula and put them higher, and DFT didn't calculate them. The nearest are in space groups Pna2_1 and I-42d, and are estimated to lie about 210 and 235 meV per atom higher.", "A non-collinear magnetic order, of which none was calculated, is likely to be lower.", "In its magnetic order, a distortion strains the crystal by up to 0.2% and shifts atoms by up to 0.02 Å, which is averaged out in the structure that is given.", "Without a U, the gap in r²SCAN of a compound with moments on an open d shell can be several times too narrow."]}, "run_times": {"relaxation_and_ground_state": ["r²SCAN single point, 10 runs: from 4 s (4 atoms, 500 k-points, light settings) to 8 s (4 atoms, 1,600 k-points, spin-polarised, light settings) on 4 vCPUs (AMD EPYC), summing to 58 s.", "r²SCAN single point, 9 runs (spin-polarised): from 5 s (16 atoms, 128 k-points, light settings) to 16 s (16 atoms, 400 k-points, light settings) on 16 vCPUs, summing to 78 s.", "r²SCAN relaxation (4 atoms, 500 k-points, spin-polarised, 6 steps): 7 s on 4 vCPUs (AMD EPYC).", "r²SCAN relaxation, 3 runs (spin-polarised, 6 steps): from 5 s (8 atoms, 128 k-points) to 12 s (16 atoms, 120 k-points) on 16 vCPUs, summing to 24 s.", "r²SCAN single point with band energies, 3 runs (16 atoms, 400 k-points, spin-polarised): from 10 s (bands at 10 k-points) to 15 s (bands at 121 k-points) on 16 vCPUs (AMD EPYC), summing to 37 s.", "Together these used 41 vCPU-minutes."]}}